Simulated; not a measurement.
{"formula": "CuTa2O6", "space_group": "Pmmm", "property": "orbital make-up of the electronic states", "method": {"name": "r²SCAN+U (U = 3 eV on Cu), with Löwdin's projections of the states", "program": "our DFT code", "known_error": "In our tests on eleven compounds of Cr to Ni, VASP's U, which acts on other orbitals than our DFT code's, gave the d states 1 to 9 points more of the valence edge, in one made the lowest empty state another band's, and moved the d states' centre up by up to 0.4 eV and the anion's p down by up to 0.6 in the five where those were compared, while another choice of orbitals often changes a share by 10 to 60% of itself."}, "notes": ["Our DFT code projects the states on free atoms' orbitals, made orthogonal by Löwdin's method, and our own script averages over energy, so counts and shares are approximate.", "A shell's centre is the mean energy of the middle 80% of its filled states, over all its element's atoms, and its marks are the means around their 10% and 90% points. Its count includes its share of the bonds, so a formally empty shell has one too.", "What a shell has below the lowest energy that is counted, as in the 2s bands of N, O and F, is left out, so its count can be short.", "Energies are from the valence-band top, and states are counted down to −12 eV. A shell may have gaps between its marks, so its centre is a mean and needn't be a level. Weight in a distant band can pull a mark far out, and the centre too.", "The U lowers the filled states of the shell that it acts on and raises the empty ones, so these figures depend on its size.", "The shares of the highest filled and the lowest empty state are means over any states that are degenerate with them. Those within 0.3 eV can differ, since a flatter band nearby can outweigh that state.", "The rest of the states lies in shells that aren't named, such as most elements' outer s, or in no orbital, as between the atoms. Most metals' empty p shells aren't projected on, so their neighbours' counts and shares take in part of that weight.", "These states are calculated without spin–orbit coupling, which would split Ta 5d.", "The remaining notes are on the crystal's structure and ground state.", "In our tests on ten oxides and oxychlorides of divalent Cu, the gap in r²SCAN with a U missed measured ones by 0.4 eV on average, and was from 1.0 too narrow to 0.4 too wide.", "r²SCAN+U can choose the wrong magnetic order, or give one to a crystal that really has none."], "caution": "The crystal's structure or ground state is in some doubt; see the notes after the results.", "structure": {"cell": {"a": 7.505, "b": 7.536, "c": 15.048}, "sites": [["Cu", "1a", 0, 0, 0], ["Cu", "1b", 0.5, 0, 0], ["Cu", "1c", 0, 0, 0.5], ["Cu", "1g", 0, 0.5, 0.5], ["Cu", "2r", 0, 0.5, 0.2516], ["Cu", "2s", 0.5, 0, 0.2475], ["Ta", "8A", 0.2507, 0.2559, 0.1255], ["Ta", "8A", 0.2556, 0.2489, 0.3761], ["O", "4u", 0, 0.179, 0.4039], ["O", "4u", 0, 0.1816, 0.0944], ["O", "4v", 0.5, 0.296, 0.1483], ["O", "4v", 0.5, 0.3067, 0.3522], ["O", "4w", 0.3057, 0, 0.1606], ["O", "4w", 0.3093, 0, 0.3398], ["O", "4x", 0.1844, 0.5, 0.4065], ["O", "4x", 0.2049, 0.5, 0.0969], ["O", "4y", 0.313, 0.1844, 0], ["O", "4z", 0.2989, 0.2038, 0.5], ["O", "8A", 0.1804, 0.3103, 0.2506]], "relaxed_in": "r²SCAN+U (U = 3 eV on Cu)", "starting_structure": "a calculated one from the Materials Project"}, "values": {"filled_shells": {"Cu 3d": {"electrons_per_atom": 9.2, "centre_eV": -3.4, "lower_mark_eV": -5.5, "upper_mark_eV": -1.5}, "Ta 5d": {"electrons_per_atom": 2.3, "centre_eV": -4.01, "lower_mark_eV": -5.7, "upper_mark_eV": -1.7}, "O 2p": {"electrons_per_atom": 4.9, "centre_eV": -2.72, "lower_mark_eV": -5.4, "upper_mark_eV": -0.7}}, "shares_within_0.3_eV_of_the_valence_band_top_percent": {"O 2p": 80, "Cu 3d": 15, "Ta 5d": 3, "the rest": 3}, "shares_within_0.3_eV_of_the_conduction_band_bottom_percent": {"Cu 3d": 59, "Ta 5d": 19, "O 2p": 18, "the rest": 3}, "shares_of_the_highest_filled_state_percent": {"O 2p": 79, "Cu 3d": 17, "Ta 5d": 2, "the rest": 3}, "shares_of_the_lowest_empty_state_percent": {"Cu 3d": 59, "Ta 5d": 25, "O 2p": 13, "the rest": 3}, "other_spins_edge_below_the_valence_band_top_eV": 0.14, "other_spins_edge_above_the_conduction_band_bottom_eV": 0.08, "top_and_bottom_have_opposite_spins": false}, "ground_state": {"method": "r²SCAN+U", "program": "our DFT code", "energy_above_hull_meV_per_atom": 0, "magnetic_order": "ferrimagnetic"}, "notes_on_the_results": {"notes": ["The remaining notes are on the crystal's structure and ground state.", "The electrons with a U may settle in several states, and this is the lowest that a search found in this cell."]}, "run_times": {"this_property": ["Our DFT code, r²SCAN+U single point with density of states (72 atoms, 48 k-points, 256-point k-mesh for the density of states, spin-polarised): 20 min on 16 vCPUs (Intel Xeon)."]}}